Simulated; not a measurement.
{"material": "amorphous Zn₄₆In₃₁Zr₂₃ oxide", "nominal_atomic_percent": {"In": 13.0, "O": 58.07, "Zn": 19.29, "Zr": 9.64}, "how_its_cells_were_made": "The learned potential PET-MAD-S 1.6 cooled 6 melts of about 102 atoms (starting temperature 3300 to 3900 K) at 72 to 86 K/ps, with its pressure corrected to DFT's, to 45% of their starting temperature, and then to 300 K in a few ps. VASP, in r²SCAN+rVV10 without spin, then relaxed each glass's atoms and volume at 0 K. Springs kept the hot anions from pairing. So fast a quench leaves more disorder than a real glass has, and the composition may really crystallise or unmix.", "cell": "Number 3 of 6. One cell's values scatter about the glass's.", "atoms_in_the_cell": {"In": 14, "O": 59, "Zn": 20, "Zr": 9}, "structure": {"method": "A learned potential's quench, last relaxed in r²SCAN+rVV10 by our DFT code.", "cubic_cell_side_angstrom": 10.818, "positions_angstrom": {"In": [[5.34, 5.14, 7.87], [2.8, 4.89, 4.3], [7.33, 7.8, 8.35], [9.08, 8.01, 0.38], [6.94, 7.63, 2.46], [7.7, 2.58, 7.89], [0.05, 10.12, 4.37], [1.36, 9.09, 0.73], [10.45, 6.6, 3.42], [7.17, 10.2, 5.32], [0.91, 9.13, 8.0], [4.98, 2.47, 4.9], [4.99, 7.98, 4.88], [6.39, 0.65, 2.48]], "O": [[6.54, 6.7, 4.34], [10.07, 5.01, 2.18], [7.07, 6.13, 7.15], [2.98, 3.15, 5.51], [1.24, 5.53, 5.66], [3.72, 6.44, 5.63], [6.58, 3.91, 9.13], [0.22, 8.11, 4.8], [1.77, 6.2, 2.84], [10.72, 10.44, 6.74], [6.57, 2.7, 1.4], [1.91, 0.27, 4.56], [3.42, 4.4, 8.22], [2.58, 8.85, 6.79], [4.54, 4.02, 3.36], [9.56, 1.72, 8.44], [4.38, 1.16, 3.23], [7.76, 3.89, 3.77], [4.75, 4.69, 0.07], [1.84, 3.36, 2.95], [5.04, 6.79, 1.98], [8.69, 6.62, 9.62], [8.57, 3.54, 6.26], [8.19, 8.84, 6.65], [1.13, 10.12, 9.75], [5.15, 7.0, 8.94], [0.23, 7.44, 0.17], [0.63, 1.66, 0.2], [6.31, 9.44, 3.52], [7.33, 5.47, 1.31], [3.73, 10.07, 9.12], [7.02, 8.55, 0.53], [4.25, 1.73, 9.01], [6.33, 9.5, 8.91], [5.53, 0.27, 0.57], [2.07, 6.89, 8.73], [1.56, 1.99, 8.46], [0.26, 10.03, 2.25], [2.78, 10.66, 1.08], [5.27, 9.52, 6.25], [8.98, 9.56, 9.55], [9.02, 7.78, 2.46], [5.9, 3.86, 6.23], [7.29, 0.66, 7.04], [10.69, 4.52, 8.22], [3.26, 8.69, 3.83], [10.5, 7.5, 7.79], [1.13, 4.59, 10.55], [10.76, 2.51, 5.48], [4.28, 1.1, 6.47], [3.41, 2.49, 0.36], [9.06, 3.61, 10.64], [9.04, 0.17, 4.6], [6.82, 1.43, 4.41], [3.27, 8.05, 0.45], [8.28, 0.29, 1.35], [9.32, 5.92, 5.17], [6.76, 1.33, 9.41], [9.6, 2.28, 2.74]], "Zn": [[4.82, 6.72, 0.02], [3.06, 10.54, 3.01], [2.05, 7.63, 5.29], [2.99, 4.33, 10.17], [0.22, 1.49, 7.09], [10.2, 0.81, 1.53], [2.39, 5.7, 7.18], [3.49, 2.61, 2.26], [7.72, 5.09, 10.2], [10.47, 4.49, 6.23], [4.35, 9.64, 0.25], [1.05, 4.55, 1.68], [8.96, 10.45, 7.73], [3.16, 2.6, 7.39], [9.57, 7.6, 6.11], [3.22, 7.37, 2.32], [3.64, 8.18, 8.48], [3.29, 10.38, 5.83], [1.57, 2.2, 4.49], [5.57, 4.85, 2.0]], "Zr": [[8.5, 3.81, 1.84], [7.38, 5.16, 5.36], [2.48, 0.9, 10.06], [0.21, 6.25, 9.27], [10.69, 2.94, 9.67], [5.35, 0.21, 8.03], [7.42, 10.46, 10.5], [5.45, 2.61, 10.54], [8.83, 2.21, 4.58]]}}, "density": {"method": "The volume that VASP's r²SCAN+rVV10 gave after the learned potential's quench.", "known_error": "It was 4% from the measured density (root mean square) in 45 oxide glasses and dense films.", "g_per_cm3": 6.14}, "thermal_conductivity": {"method": "Calculated by the harmonic theory of Allen and Feldman, in r²SCAN+rVV10 without spin, by our plane-wave PAW DFT code. That relaxed the cell's atoms again at its volume, to 0.003 eV/Å, and found its force constants by perturbation theory, at 500 eV and Γ. They were interpolated to 4×4×4 wavevectors, with the long-ranged forces of the Born charges. A mode's diffusivity sums its couplings to the others by the heat flux, and we gave that sum's delta function a Gaussian's standard deviation of 0.98 meV, which is four spacings of the lower half of the modes. The modes have Bose–Einstein statistics, and the structure is frozen at every temperature. Anharmonicity, the long free paths of sound waves, any electrons' heat and a film's interfaces are left out.", "known_error": "It usually reads low, and it failed its check on films. For about 55 bulk oxide glasses at room temperature, it gave a median 0.8 of the measured value, and 0.65 to 1.1 for eight in ten. About a quarter of those were measured as diffusivities, which we multiplied by our own heat capacities. For 19 oxide and nitride films the median was 0.8 too, but that range was 0.5 to 1.6, and it predicted the changes between one laboratory's films no better than assuming none. In–Zn and In–Ga–Zn oxides read 0.45 to 0.75, and no oxide of Hf or Zr could be checked. Other temperatures are nearly unchecked, and the cold values can be much lower still, as Si₃N₄'s was at 100 K.", "at_300_k_w_per_m_k": 0.869, "along_x_y_and_z_at_300_k_w_per_m_k": [0.857, 0.874, 0.877], "by_temperature_w_per_m_k": {"100 K": 0.478, "150 K": 0.637, "200 K": 0.745, "250 K": 0.819, "300 K": 0.869, "400 K": 0.93, "500 K": 0.962, "600 K": 0.981}}, "dielectric_response": {"method": "Perturbation theory in r²SCAN+rVV10 by our DFT code, on a shifted 2×2×2 mesh, with the ions' part from the harmonic modes at Γ. One soft mode can dominate that part in a cell.", "known_error": "These weren't themselves checked against measurements. In 356 oxide cells both constants were a median 2% above those of a method in VASP, whose static constant erred by about 25% against measured oxides. That one was 1.6 to 1.8 times too high for five of nine films with much La or Zr, and only 0.4 to 0.6 of the four highest measured constants, those of Nb₂O₅, SrTa₂O₆, LaLuO₃ and a bismuth borate.", "electronic_dielectric_constant": 4.43, "static_dielectric_constant": 17.4, "mean_born_charges_e": {"In": 3.29, "O": -2.28, "Zn": 2.16, "Zr": 5.05}}, "run_times": ["r²SCAN+rVV10 relaxation, perturbation theory with a field and Allen–Feldman sums in our DFT code (102 atoms): 530 s on 16 vCPUs (AMD EPYC)."]}